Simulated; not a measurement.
{"formula": "C3H9F6N3O2V2", "space_group": "P222_1", "property": "dielectric response", "method": {"name": "r²SCAN+U+rVV10 (U = 1 eV on V) finite displacements for the vibrations and the Born charges, by forces and Berry phases, and HSE06 perturbation theory for the electronic permittivity, at 0 K, in its magnetic order", "program": "dft", "known_error": "In our tests of this method on magnetic insulators in which HSE06 gave a value, most of them with a U, the electronic permittivity was typically 5% from the measured one (12 crystals, whose mean errors reached 10%), and the static one typically 7% (15, many measured at room temperature, whose mean errors reached 21%), but no tested crystal was molecular or hydrogen-bonded or was made of layers or chains."}, "notes": ["Perturbation theory here doesn't take r²SCAN with spin, so the electronic permittivity is HSE06's, on the same structure.", "Harmonic stretches of bonds to H lie several per cent above the real ones.", "The indices and the reflectance, at normal incidence, hold well below the gap and above the vibrations, and the polarisability is by Clausius and Mossotti's relation. A single permittivity is a mean over directions, and the single index and the reflectance follow from the mean electronic permittivity. The principal indices are listed lowest first, and the birefringence is their spread.", "Tensors have x along a and y in the plane of a and b, and a Born tensor is that of the atom at its site's listed position, with a row for each direction of the field. An element's sites are numbered in the structure's order.", "The listed frequencies are harmonic, at Γ and transverse, with each degenerate set given once, and a negative one is imaginary. Stability away from Γ wasn't calculated.", "The remaining notes are on the crystal's structure and ground state.", "r²SCAN+U+rVV10 can choose the wrong magnetic order, or give one to a crystal that really has none.", "A U can give moments to a compound with one d electron that really has none, as it does the metal SrVO₃, and VO₂, whose ions really pair."], "caution": "Some of these results are doubtful; see the notes after them.", "structure": {"cell": {"a": 3.84, "b": 6.513, "c": 19.643}, "sites": [["V", "4e", 0.4289, 0.4347, 0.0821], ["C", "2c", 0, 0.1993, 0.25], ["C", "4e", 0.1011, 0.1239, 0.7216], ["O", "4e", 0.4337, 0.4825, 0.8417], ["N", "2a", 0.939, 0, 0], ["N", "4e", 0.1598, 0.0782, 0.2948], ["H", "2c", 0, 0.3645, 0.25], ["H", "4e", 0.096, 0.0424, 0.04], ["H", "4e", 0.2133, 0.2481, 0.6927], ["H", "4e", 0.2162, 0.1218, 0.5132], ["H", "4e", 0.3097, 0.1242, 0.3353], ["F", "4e", 0.0701, 0.4121, 0.4331], ["F", "4e", 0.4286, 0.144, 0.096], ["F", "4e", 0.435, 0.3219, 0.9744]], "relaxed_in": "r²SCAN+U+rVV10 (U = 1 eV on V)", "starting_structure": "a measured one from the Crystallography Open Database"}, "values": {"static_permittivity": null, "electronic_permittivity": 2.36, "ionic_permittivity": null, "refractive_index": 1.54, "principal_refractive_indices": [1.504, 1.533, 1.571], "birefringence": 0.067, "reflectance_below_the_gap": 0.045, "electronic_polarisability_Å3_per_formula_unit": 18.3, "static_permittivity_tensor": null, "electronic_permittivity_tensor": [[2.26, 0, 0], [0, 2.35, 0], [0, 0, 2.47]], "born_charges_e": [{"site": "V", "mean": 3.4, "tensor": [[3.59, 0.01, -0.11], [0.01, 2.92, -0.18], [0.01, -0.16, 3.69]]}, {"site": "C1", "mean": 0.22, "tensor": [[0.31, 0, 0.27], [0, -0.2, 0], [0.31, 0, 0.54]]}, {"site": "C2", "mean": 0.02, "tensor": [[-0.04, -0.18, -0.08], [0.02, 0.06, -0.02], [-0.09, 0.25, 0.03]]}, {"site": "O", "mean": -1.21, "tensor": [[-0.79, 0.04, -0.06], [0.08, -0.96, -0.31], [0.07, -0.45, -1.9]]}, {"site": "N1", "mean": -0.6, "tensor": [[-0.62, 0, 0], [0, -0.64, -0.16], [0, -0.09, -0.53]]}, {"site": "N2", "mean": -0.45, "tensor": [[-0.49, -0.13, -0.34], [-0.07, -0.07, -0.14], [-0.41, -0.21, -0.78]]}, {"site": "H1", "mean": 0.25, "tensor": [[0.24, 0, -0.1], [0, 0.26, 0], [-0.09, 0, 0.26]]}, {"site": "H2", "mean": 0.51, "tensor": [[0.54, 0.12, 0.24], [0.2, 0.43, 0.23], [0.25, 0.16, 0.55]]}, {"site": "H3", "mean": 0.28, "tensor": [[0.27, 0.1, 0.01], [0.11, 0.32, -0.1], [-0.04, -0.17, 0.23]]}, {"site": "H4", "mean": 0.48, "tensor": [[0.49, 0.22, 0.06], [0.27, 0.63, 0.02], [0.06, 0.03, 0.31]]}, {"site": "H5", "mean": 0.62, "tensor": [[0.65, 0.1, 0.34], [0.19, 0.28, 0.32], [0.42, 0.2, 0.94]]}, {"site": "F1", "mean": -1.19, "tensor": [[-2.51, 0, 0.01], [0, -0.49, -0.01], [-0.02, 0, -0.58]]}, {"site": "F2", "mean": -1.17, "tensor": [[-0.92, -0.03, -0.26], [-0.01, -1.53, 0.18], [-0.32, 0.07, -1.06]]}, {"site": "F3", "mean": -1.21, "tensor": [[-0.75, 0.13, -0.03], [0.13, -1.31, 0.34], [-0.03, 0.48, -1.57]]}], "infrared_active_frequencies_cm-1": [-23, -23, 34, 50, 64, 67, 78, 87, 88, 90, 98, 100, 110, 123, 143, 145, 159, 162, 167, 169, 170, 184, 185, 188, 204, 205, 209, 222, 227, 228, 234, 239, 250, 253, 257, 272, 281, 282, 300, 307, 312, 314, 316, 335, 340, 393, 397, 403, 428, 429, 489, 497, 503, 520, 522, 526, 526, 527, 545, 633, 635, 645, 761, 761, 810, 813, 856, 914, 917, 918, 940, 940, 946, 1023, 1055, 1056, 1076, 1077, 1142, 1164, 1204, 1204, 1222, 1357, 1357, 1461, 1465, 1470, 1473, 1475, 1476, 1477, 1478, 1544, 1544, 1626, 1738, 1762, 3233, 3241, 3243, 3255, 3267, 3283, 3285, 3295, 3335, 3337, 3363, 3380, 3380], "permittivity_that_each_adds": null, "other_optical_frequencies_cm-1": [38, 62, 103, 144, 158, 177, 177, 207, 222, 250, 267, 298, 316, 340, 403, 489, 521, 527, 645, 856, 914, 946, 1055, 1142, 1164, 1222, 1468, 1477, 1626, 1738, 1762, 3255, 3274, 3289, 3296, 3363], "highest_polar_longitudinal_frequency_cm-1": 3393}, "ground_state": {"method": "r²SCAN+U+rVV10", "program": "dft", "energy_above_hull_meV_per_atom": 105, "magnetic_order": "antiferromagnetic"}, "notes_on_the_results": {"notes": ["The static permittivity is too unsure to count as a result. A polar vibration, at 23i cm⁻¹, is too near zero to tell whether the crystal would distort, since for such a vibration a real frequency under 60 cm⁻¹ can't be told from an imaginary one. From the electrons and the real vibrations alone, the static permittivity would be 5.48 along a, 4.57 along b and 5.34 along c, with a mean of 5.13.", "The lowest optical vibration's kinetic energy is 76% C and 18% H, and the highest one's 91% H.", "By site, the lowest vibration's kinetic energy is 70% C2 and 13% H3.", "For comparison, the crystal was relaxed again and calculated wholly in PBEsol, with a U of 2.4 eV on V, without dispersion forces. Its volume there is 13.1% larger. Its gap on the k-mesh is then 2.60 eV. That gives a mean electronic permittivity of 2.34 and a static one of 5.22, with the lowest vibration at 18 cm⁻¹. That relaxation, and any run in PBEsol with phonons or Berry phases, count in this record's times, but not in its values."]}, "run_times": {"this_property": ["r²SCAN+U+rVV10 finite-difference Γ-point phonons with their ground state (100 atoms, 16 k-points, spin-polarised): 23 min on 16 vCPUs (AMD EPYC).", "r²SCAN+U+rVV10 single point with Berry-phase polarisation, 78 runs (100 atoms, 32 k-points, spin-polarised): 38 s to 4.8 min each on 16 vCPUs, summing to 2.9 h.", "HSE06 single point (100 atoms, 9 k-points, spin-polarised): 46 min on 16 vCPUs (Intel Xeon).", "HSE06 DFPT permittivity and Born charges with their ground state (100 atoms, 9 k-points, further k-points of its own for the field's response, spin-polarised): 28 min on 32 vCPUs (Intel Xeon).", "PBEsol+U single point, 2 runs (100 atoms, 12 k-points, spin-polarised): 11 to 28 s each on 16 vCPUs.", "PBEsol+U search for the lowest filling of the orbitals (100 atoms, 4 k-points, spin-polarised, light settings): 3.5 min on 4 vCPUs (Intel Xeon).", "PBEsol+U relaxation, 3 runs (100 atoms, spin-polarised): from 37 s (12 k-points, 2 steps) to 3.3 min (12 k-points, 13 steps) on 16 vCPUs, summing to 4.7 min.", "PBEsol+U single point with band energies, 2 runs (100 atoms, 50 k-points, spin-polarised): 3.1 min (bands at 15 k-points) and 3.2 min (bands at 35 k-points) on 16 vCPUs (Intel Xeon).", "PBEsol+U DFPT Γ-point phonons, permittivity and Born charges with their ground state (100 atoms, 16 k-points, further k-points of its own for the field's response, spin-polarised): 33 min on 16 vCPUs (Intel Xeon).", "Together these used 91 vCPU-hours."]}}